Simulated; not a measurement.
{"formula": "Si2ON2", "space_group": "Cmc2_1", "property": "a dopant's or impurity's charge states, levels and formation energy", "of": {"defect": "Au on Si's site"}, "series": ["Guests on Si's site in Si2ON2 (Cmc2_1)", "Au on Si's site in different crystals"], "results": {"r²SCAN": {"method": {"name": "r²SCAN supercell at one k-point, searched from several starting structures in PBEsol, corrected for its size, and set against HSE06's band edges, with the energies of the states that are stable or nearly so from a larger supercell of 160 atoms", "program": "VASP 6.6.1 for the supercells and the alignment of the band edges, and our DFT code for the host's permittivities, gap in HSE06 and competing phases, with our own scripts for the search, the relaxations and the size correction", "known_error": "As it's run here, against 33 measured levels of 4d and 5d metals on a site (21 in Si or Ge), this method was 0.18 eV off on average, or 14% of the gap (35% at worst), and mostly too high, where guessing mid-gap is 26% off. Any that it didn't find in the gap (5) count as at its edge. That passed our mark. The tests of the method as it's run here weren't blind: the calculation, and our rules for which values count, were refined after results on those cases had been seen, though nothing was fitted to them. Formation energies were checked only for 8 interstitial 3d metals in Si, and were 0.43 eV (16%) from measured ones on average, and mostly too low.", "formation_energies": "They are VASP's, all lowered by 0.08 eV, which is our DFT code's difference from it on single points at a charge of −1, each with its own elements. That is because VASP's PAW files here are lighter."}, "values": {"host_band_gap_in_HSE06_eV": 6.62, "stable_charges": [2, 1, 0, -1, -2, -3, -5], "transition_levels": [{"charges": "+2/+1", "above_valence_band_eV": 0.01, "below_conduction_band_eV": 6.61}, {"charges": "+1/0", "above_valence_band_eV": 0.7, "below_conduction_band_eV": 5.91}, {"charges": "0/-1", "above_valence_band_eV": 2.04, "below_conduction_band_eV": 4.57}, {"charges": "-1/-2", "above_valence_band_eV": 3.37, "below_conduction_band_eV": 3.24}, {"charges": "-2/-3", "above_valence_band_eV": 4.34, "below_conduction_band_eV": 2.27}, {"charges": "-3/-5", "above_valence_band_eV": 6.13, "below_conduction_band_eV": 0.48}], "formation_energy_with_fermi_level_at_valence_band_top_eV": {"+2": 8.46, "+1": 8.46, "0": 9.17, "-1": 11.21, "-2": 14.58, "-3": 18.92, "-4": 25.4, "-5": 31.19}, "formation_energy_with_fermi_level_in_mid_gap_eV": 7.9, "growth_for_these_energies": {"favours_the_defect": "most", "chemical_potentials_from_elements_at_0_K_eV": {"Au": 0.0, "Si": -1.69}, "in_equilibrium_with": ["elemental Au", "N₂ gas at 1000 K and 1 bar", "solid SiO₂ from the Materials Project"]}, "unpaired_electrons": {"+2": 1, "+1": null, "0": 1, "-1": 0, "-2": 1, "-3": 0, "-5": 0}, "capture_of_a_carrier": {"charge_before": -2, "captures": "hole", "zero_phonon_line_eV": 3.37, "relaxation_energy_eV": 0.68, "mean_phonon_energy_meV": 83, "huang_rhys_factor": 8.2, "classical_barrier_to_nonradiative_capture_eV": 2.67, "emission_peak_if_radiative_eV": 2.69, "emission_width_at_300_K_eV": 0.58}}, "bader_charges": {"method": "Bader's partition of r²SCAN's density in our DFT code, on VASP's structures and spins, in units of e. They are usually much smaller than formal charges.", "by_the_cell's_charge": {"+2": {"guest": 1.19, "atom_that_it_replaces": 3.26, "nearest_neighbours": [{"element": "O", "count": 1, "mean_charge": -1.18, "in_the_perfect_crystal": -1.7}, {"element": "N", "count": 3, "mean_charge": -1.65, "in_the_perfect_crystal": -2.41}]}, "+1": {"guest": 1.15, "atom_that_it_replaces": 3.26, "nearest_neighbours": [{"element": "O", "count": 1, "mean_charge": -1.21, "in_the_perfect_crystal": -1.7}, {"element": "N", "count": 3, "mean_charge": -1.74, "in_the_perfect_crystal": -2.41}]}, "0": {"guest": 1.06, "atom_that_it_replaces": 3.26, "nearest_neighbours": [{"element": "O", "count": 1, "mean_charge": -1.31, "in_the_perfect_crystal": -1.7}, {"element": "N", "count": 3, "mean_charge": -1.87, "in_the_perfect_crystal": -2.41}]}, "−1": {"guest": 0.93, "atom_that_it_replaces": 3.26, "nearest_neighbours": [{"element": "O", "count": 1, "mean_charge": -1.35, "in_the_perfect_crystal": -1.7}, {"element": "N", "count": 3, "mean_charge": -2.03, "in_the_perfect_crystal": -2.41}]}, "−2": {"guest": 0.66, "atom_that_it_replaces": 3.26, "nearest_neighbours": [{"element": "O", "count": 1, "mean_charge": -1.41, "in_the_perfect_crystal": -1.7}, {"element": "N", "count": 3, "mean_charge": -2.15, "in_the_perfect_crystal": -2.41}]}, "−3": {"guest": 0.21, "atom_that_it_replaces": 3.26, "nearest_neighbours": [{"element": "Si", "count": 1, "mean_charge": 3.1, "in_the_perfect_crystal": 3.26}, {"element": "O", "count": 1, "mean_charge": -1.34, "in_the_perfect_crystal": -1.7}, {"element": "N", "count": 3, "mean_charge": -2.24, "in_the_perfect_crystal": -2.41}]}, "−5": {"guest": -0.61, "atom_that_it_replaces": 3.26, "nearest_neighbours": [{"element": "Si", "count": 1, "mean_charge": 2.82, "in_the_perfect_crystal": 3.26}, {"element": "N", "count": 3, "mean_charge": -2.3, "in_the_perfect_crystal": -2.41}]}}}, "second_code": {"method": "Our DFT code repeated the stable states in r²SCAN as single points on VASP's structures and spins, with its own PAW files and its own energies of the elements. It then searched each for a lower electronic state, with the spin free and the atoms held. The structures, the band edges, any change in a larger supercell and any hydrogen-like estimate are taken from the first calculation, so those aren't checked.", "levels_above_valence_band": {"(+2/+1)": {"VASP_eV": 0.01, "dft_eV": 0.01, "difference_as_percent_of_the_gap": 0.0}, "(+1/0)": {"VASP_eV": 0.7, "dft_eV": 0.72, "difference_as_percent_of_the_gap": 0.2}, "(0/−1)": {"VASP_eV": 2.04, "dft_eV": 2.03, "difference_as_percent_of_the_gap": -0.2}, "(−1/−2)": {"VASP_eV": 3.37, "dft_eV": 3.36, "difference_as_percent_of_the_gap": -0.2}, "(−2/−3)": {"VASP_eV": 4.34, "dft_eV": 4.35, "difference_as_percent_of_the_gap": 0.1}, "(−3/−5)": {"VASP_eV": 6.13, "dft_eV": 6.12, "difference_as_percent_of_the_gap": -0.3}}, "formation_energy_from_the_elements_in_mid_gap": {"VASP_eV": 9.67, "dft_eV": 9.59, "difference_as_percent": -0.8}, "search_by_charge": {"+2": "It found no state more than 0.05 eV lower.", "+1": "It found no state more than 0.05 eV lower.", "0": "It found no state more than 0.05 eV lower.", "−1": "It found no state more than 0.05 eV lower.", "−2": "It found no state more than 0.05 eV lower.", "−3": "It found no state more than 0.05 eV lower.", "−5": "It found no state more than 0.05 eV lower."}}, "g0w0": {"method": "Our DFT code ran G₀W₀ from r²SCAN, without spin–orbit coupling, on the host's own cell, with a k-mesh of 3×3×3, and on the defect's closed shells, with the supercell's 80 sites and one k-point. A closed shell's quasiparticle gives the level with the atoms held, and our own code corrects that for the cell's size, taking its charge as a point. VASP's energy of the relaxation that follows is added where an electron leaves, and subtracted where one arrives. A level that takes several electrons at once is the mean of its steps. These levels weren't converged in the cell's size or checked against measurements, and a d or f level can depend strongly on the functional from which G₀W₀ starts.", "host's_gap_eV": 7.62, "levels": {"(0/−1)": {"r²SCAN's_level_as_percent_of_HSE06's_gap": 31, "doubt": "Our DFT code warned of this quasiparticle, or it mixes several of r²SCAN's orbitals.", "G₀W₀'s_level_above_its_valence_band_eV": 2.52, "as_percent_of_its_gap": 33, "steps": [{"from_charge": -1, "to_charge": 0, "G₀W₀'s_level_with_the_atoms_held_eV": 1.98, "r²SCAN's_relaxation_energy_eV": 0.59, "change_in_a_larger_supercell_eV": -0.05}]}, "(−1/−2)": {"r²SCAN's_level_as_percent_of_HSE06's_gap": 51, "G₀W₀'s_level_above_its_valence_band_eV": 3.68, "as_percent_of_its_gap": 48, "steps": [{"from_charge": -1, "to_charge": -2, "G₀W₀'s_level_with_the_atoms_held_eV": 4.53, "r²SCAN's_relaxation_energy_eV": 0.69, "change_in_a_larger_supercell_eV": -0.15}]}, "(−2/−3)": {"r²SCAN's_level_as_percent_of_HSE06's_gap": 66, "G₀W₀'s_level_above_its_valence_band_eV": 4.74, "as_percent_of_its_gap": 62, "steps": [{"from_charge": -3, "to_charge": -2, "G₀W₀'s_level_with_the_atoms_held_eV": 3.86, "r²SCAN's_relaxation_energy_eV": 0.99, "change_in_a_larger_supercell_eV": -0.1}]}, "(−3/−5)": {"r²SCAN's_level_as_percent_of_HSE06's_gap": 93, "G₀W₀'s_level_above_its_valence_band_eV": 6.84, "as_percent_of_its_gap": 90, "steps": [{"from_charge": -3, "to_charge": -4, "G₀W₀'s_level_with_the_atoms_held_eV": 9.41, "r²SCAN's_relaxation_energy_eV": 2.49, "change_in_a_larger_supercell_eV": 0.42}, {"from_charge": -5, "to_charge": -4, "G₀W₀'s_level_with_the_atoms_held_eV": 5.61, "r²SCAN's_relaxation_energy_eV": 0.65, "change_in_a_larger_supercell_eV": 0.07}]}}}}, "HSE06": {"method": {"name": "HSE06 supercell at one k-point, with the atoms relaxed from where r²SCAN left them after a search in PBEsol, and also from where the other hybrid did, and corrected for its size, with r²SCAN's changes of energy in a larger supercell of 160 atoms", "program": "Our DFT code, after the semilocal runs in VASP 6.6.1, with our own scripts for the search, the relaxations and the size correction", "known_error": "As it's run here, against 33 measured levels of 4d and 5d metals on a site (21 in Si or Ge), this method was 0.12 eV off on average, or 10% of the gap (32% at worst), and mostly too high, where guessing mid-gap is 26% off. Any that it didn't find in the gap (6) count as at its edge. That passed our mark. The tests of the method as it's run here weren't blind: the calculation, and our rules for which values count, were refined after results on those cases had been seen, though nothing was fitted to them."}, "values": {"host_band_gap_eV": 6.6, "stable_charges": [1, 0, -1, -2, -3, -5], "transition_levels": [{"charges": "+1/0", "above_valence_band_eV": 0.37, "below_conduction_band_eV": 6.23}, {"charges": "0/-1", "above_valence_band_eV": 1.76, "below_conduction_band_eV": 4.84}, {"charges": "-1/-2", "above_valence_band_eV": 3.22, "below_conduction_band_eV": 3.37}, {"charges": "-2/-3", "above_valence_band_eV": 4.34, "below_conduction_band_eV": 2.26}, {"charges": "-3/-5", "above_valence_band_eV": 6.06, "below_conduction_band_eV": 0.54}], "capture_of_a_carrier": {"charge_before": -1, "captures": "electron", "zero_phonon_line_eV": 3.37, "relaxation_energy_eV": 0.74, "mean_phonon_energy_meV": 97, "huang_rhys_factor": 7.7, "classical_barrier_to_nonradiative_capture_eV": 2.33, "emission_peak_if_radiative_eV": 2.63, "emission_width_at_300_K_eV": 0.65}}}, "DD-RSH-CAM": {"method": {"name": "DD-RSH-CAM supercell at one k-point, with the atoms relaxed from where r²SCAN left them after a search in PBEsol, and also from where the other hybrid did, and corrected for its size, with r²SCAN's changes of energy in a larger supercell of 160 atoms", "program": "Our DFT code, after the semilocal runs in VASP 6.6.1, with our own scripts for the search, the relaxations and the size correction", "known_error": "As it's run here, against 31 measured levels of 4d and 5d metals on a site (21 in Si or Ge), this method was 0.17 eV off on average, or 13% of the gap (32% at worst), and mostly too high, where guessing mid-gap is 25% off. Any that it didn't find in the gap (6) count as at its edge. That passed our mark. It gave no value for 2 more. The tests of the method as it's run here weren't blind: the calculation, and our rules for which values count, were refined after results on those cases had been seen, though nothing was fitted to them."}, "values": {"host_band_gap_eV": 8.13, "stable_charges": [3, 1, 0, -1, -2, -3, -5], "further_charges_may_be_stable": true, "transition_levels": [{"charges": "+3/+1", "above_valence_band_eV": 0.74, "below_conduction_band_eV": 7.39}, {"charges": "+1/0", "above_valence_band_eV": 1.41, "below_conduction_band_eV": 6.72}, {"charges": "0/-1", "above_valence_band_eV": 2.57, "below_conduction_band_eV": 5.55}, {"charges": "-1/-2", "above_valence_band_eV": 4.08, "below_conduction_band_eV": 4.05}, {"charges": "-2/-3", "above_valence_band_eV": 5.55, "below_conduction_band_eV": 2.58}, {"charges": "-3/-5", "above_valence_band_eV": 7.08, "below_conduction_band_eV": 1.05}], "capture_of_a_carrier": {"charge_before": -2, "captures": "hole", "zero_phonon_line_eV": 4.08, "relaxation_energy_eV": 0.74, "mean_phonon_energy_meV": 97, "huang_rhys_factor": 7.6, "classical_barrier_to_nonradiative_capture_eV": 3.8, "emission_peak_if_radiative_eV": 3.35, "emission_width_at_300_K_eV": 0.64}}}}, "agreement": "The functionals r²SCAN, HSE06 and DD-RSH-CAM agree that this defect can turn positive (a donor level) or negative (an acceptor level), but not on its charges: in r²SCAN it is stable at a charge of +2, +1, 0, −1, −2, −3 and −5; in HSE06 at +1, 0, −1, −2, −3 and −5; in DD-RSH-CAM at +3, +1, 0, −1, −2, −3 and −5. A level counts here however deep it is, and needn't dope the crystal. Further charges may be stable in DD-RSH-CAM. Of the levels that can be compared, (+1/0) differs most: r²SCAN, HSE06 and DD-RSH-CAM put it 11%, 6% and 17% of the way up their gaps, and differ by 11% of the gap. These results aren't independent: the hybrids start from r²SCAN's structures and spins, or from each other's, and try no other charge, and r²SCAN takes HSE06's band edges. At a charge of +2 their spins differ, with a net moment of 1 μB in r²SCAN, 3 μB in HSE06 and 1 μB in DD-RSH-CAM.", "formation_energy_from_the_elements_in_mid_gap": {"about": "The guest comes from its element at 0 K, and any atom that it replaces returns to its own, so no compound limits their chemical potentials. The Fermi level is in the middle of HSE06's gap, and each method has its own lowest charge there. The elements have r²SCAN's structures and magnetic orders in each method, but for weak moments and moves worth under 0.05 eV, and any change that r²SCAN found in a larger supercell is added in each. Unless it's noted otherwise, the r²SCAN and rev-vdW-DF2 values are VASP's, shifted by our DFT code's difference from it on single points in r²SCAN. The HSE06 value comes from the same code and supercells as its levels, with no dispersion forces. The rev-vdW-DF2 value comes from single points in VASP on r²SCAN's structures and spins, at each charge within 0.5 eV of the lowest in r²SCAN. HSE06's and rev-vdW-DF2's formation energies haven't been checked against measurements. The charge in mid-gap is −1 in r²SCAN, −2 in HSE06, −1 in rev-vdW-DF2.", "r²SCAN": {"program": "VASP, shifted towards our DFT code", "charge": -1, "energy_eV": 9.59}, "HSE06": {"program": "our DFT code", "charge": -2, "energy_eV": 9.73, "by_charge_with_fermi_level_at_valence_band_top_eV": {"+1": 10.98, "0": 11.34, "−1": 13.1, "−2": 16.32, "−3": 20.66, "−5": 32.78}}, "rev-vdW-DF2": {"program": "VASP, shifted towards our DFT code", "charge": -1, "energy_eV": 8.91}, "agreement": {"on_the_sign": "they agree", "spread_eV": 0.82, "spread_as_percent_of_the_mean_size": 9}}, "explaining_quantities": {"about": "These are for the first supercell, and the charges that came out stable, except those whose energy is only an estimate. Each functional relaxes from the last one's structure, and stops once it's predicted to gain under 8 meV more (16 in r²SCAN, after its first step), so distances may be a few hundredths of an Å off its own minimum, or still the last one's. One k-point can split bonds that should be equal, by as much as 6% for a soft centre in a narrow gap, and so a splitting of that size doesn't show a real distortion. A guest's move off its site may be false too. Orbitals are Kohn–Sham ones at the supercell's one k-point, which misses the band edges, and count from that functional's own valence-band top with no correction for the cell's charge, so they aren't transition levels. The nearest atoms needn't all be bonded.", "host_band_edges_on_r²SCAN's_structure_with_the_mean_potentials_aligned": {"r²SCAN": {"valence_band_top_eV": 0.0, "conduction_band_bottom_eV": 5.63}, "HSE06": {"valence_band_top_eV": -0.72, "conduction_band_bottom_eV": 5.9}}, "host_static_permittivity_in_r²SCAN_principal_values": [5.4, 6.1, 6.5], "r²SCAN": {"moments_and_shares": "within VASP's atomic spheres", "nearest_atoms_of_the_replaced_atom_Å": {"O": [1.62], "N": [1.72, 1.72, 1.73]}, "by_charge": {"+2": {"nearest_atoms_Å": {"O": [1.95], "N": [1.98, 2.05, 2.06]}, "guest_off_its_site_Å": 0.37, "largest_move_of_a_host_atom_Å": 0.69, "the_cell's_moment_μB": 1, "moment_on_the_guest_μB": 0.16, "highest_filled_orbital": {"eV": -0.21, "percent_on_the_guest": 3}, "lowest_empty_orbital": {"eV": -0.01, "percent_on_the_guest": 27}}, "+1": {"is_settled": false, "nearest_atoms_Å": {"O": [1.94], "N": [1.96, 2.07, 2.11]}, "guest_off_its_site_Å": 0.37, "largest_move_of_a_host_atom_Å": 0.69, "the_cell's_moment_μB": 2, "moment_on_the_guest_μB": 0.41, "highest_filled_orbital": {"eV": -0.12, "percent_on_the_guest": 21}, "lowest_empty_orbital": {"eV": 0.23, "percent_on_the_guest": 27}}, "0": {"nearest_atoms_Å": {"N": [1.97, 2.11, 2.12], "O": [1.98]}, "guest_off_its_site_Å": 0.46, "largest_move_of_a_host_atom_Å": 0.8, "the_cell's_moment_μB": 1, "moment_on_the_guest_μB": 0.26, "highest_filled_orbital": {"eV": 0.21, "percent_on_the_guest": 27}, "lowest_empty_orbital": {"eV": 1.09, "percent_on_the_guest": 39}}, "-1": {"nearest_atoms_Å": {"N": [1.97, 2.19, 2.2], "O": [1.99]}, "guest_off_its_site_Å": 0.5, "largest_move_of_a_host_atom_Å": 0.84, "the_cell's_moment_μB": 0, "highest_filled_orbital": {"eV": 1.13, "percent_on_the_guest": 41}, "lowest_empty_orbital": {"eV": 1.95, "percent_on_the_guest": 48}}, "-2": {"nearest_atoms_Å": {"N": [2.0, 2.27, 2.37], "O": [2.02]}, "guest_off_its_site_Å": 0.66, "largest_move_of_a_host_atom_Å": 0.98, "the_cell's_moment_μB": 1, "moment_on_the_guest_μB": 0.4, "highest_filled_orbital": {"eV": 1.96, "percent_on_the_guest": 48}, "lowest_empty_orbital": {"eV": 2.73, "percent_on_the_guest": 55}}, "-3": {"nearest_atoms_Å": {"O": [2.03], "N": [2.06, 2.37, 2.5], "Si": [2.31]}, "guest_off_its_site_Å": 0.91, "largest_move_of_a_host_atom_Å": 1.28, "the_cell's_moment_μB": 0, "highest_filled_orbital": {"eV": 2.0, "percent_on_the_guest": 45}, "lowest_empty_orbital": {"eV": 5.54, "percent_on_the_guest": 39}}, "-5": {"nearest_atoms_Å": {"Si": [2.21], "N": [2.26, 2.46, 2.54]}, "guest_off_its_site_Å": 1.07, "largest_move_of_a_host_atom_Å": 2.82, "the_cell's_moment_μB": 0, "highest_filled_orbital": {"eV": 2.56, "percent_on_the_guest": 55}, "lowest_empty_orbital": {"eV": 6.12, "percent_on_the_guest": 9}}}}, "HSE06": {"moments_and_shares": "Hirshfeld's and Voronoi's, in our DFT code", "nearest_atoms_of_the_replaced_atom_Å": {"O": [1.62], "N": [1.72, 1.72, 1.73]}, "by_charge": {"+1": {"nearest_atoms_Å": {"O": [1.91], "N": [1.92, 2.06, 2.1]}, "guest_off_its_site_Å": 0.4, "largest_move_of_a_host_atom_Å": 0.67, "the_cell's_moment_μB": 2, "moment_on_the_guest_μB": 0.4, "highest_filled_orbital": {"eV": -0.14, "percent_on_the_guest": 10}, "lowest_empty_orbital": {"eV": 1.17, "percent_on_the_guest": 17}}, "0": {"nearest_atoms_Å": {"O": [1.95], "N": [1.95, 2.08, 2.08]}, "guest_off_its_site_Å": 0.44, "largest_move_of_a_host_atom_Å": 0.76, "the_cell's_moment_μB": 1, "moment_on_the_guest_μB": 0.29, "highest_filled_orbital": {"eV": 0.13, "percent_on_the_guest": 19}, "lowest_empty_orbital": {"eV": 1.96, "percent_on_the_guest": 30}}, "-1": {"nearest_atoms_Å": {"N": [1.95, 2.15, 2.17], "O": [1.96]}, "guest_off_its_site_Å": 0.48, "largest_move_of_a_host_atom_Å": 0.8, "the_cell's_moment_μB": 0, "highest_filled_orbital": {"eV": 1.12, "percent_on_the_guest": 29}, "lowest_empty_orbital": {"eV": 2.98, "percent_on_the_guest": 42}}, "-2": {"nearest_atoms_Å": {"N": [1.99, 2.22, 2.34], "O": [1.99]}, "guest_off_its_site_Å": 0.61, "largest_move_of_a_host_atom_Å": 0.92, "the_cell's_moment_μB": 1, "moment_on_the_guest_μB": 0.5, "highest_filled_orbital": {"eV": 2.1, "percent_on_the_guest": 38}, "lowest_empty_orbital": {"eV": 3.89, "percent_on_the_guest": 48}}, "-3": {"nearest_atoms_Å": {"O": [2.0], "N": [2.04, 2.35, 2.48], "Si": [2.35]}, "guest_off_its_site_Å": 0.87, "largest_move_of_a_host_atom_Å": 1.23, "the_cell's_moment_μB": 0, "highest_filled_orbital": {"eV": 2.2, "percent_on_the_guest": 37}, "lowest_empty_orbital": {"eV": 6.78, "percent_on_the_guest": 21}}, "-5": {"nearest_atoms_Å": {"Si": [2.22], "N": [2.23, 2.45, 2.53]}, "guest_off_its_site_Å": 1.04, "largest_move_of_a_host_atom_Å": 2.83, "the_cell's_moment_μB": 0, "highest_filled_orbital": {"eV": 2.71, "percent_on_the_guest": 44}, "lowest_empty_orbital": {"eV": 7.04, "percent_on_the_guest": 6}}}}, "DD-RSH-CAM": {"moments_and_shares": "Hirshfeld's and Voronoi's, in our DFT code", "nearest_atoms_of_the_replaced_atom_Å": {"O": [1.61], "N": [1.72, 1.72, 1.73]}, "by_charge": {"+3": {"nearest_atoms_Å": {"O": [1.84], "N": [1.92, 1.97, 2.71]}, "guest_off_its_site_Å": 1.15, "largest_move_of_a_host_atom_Å": 1.58, "the_cell's_moment_μB": 0, "highest_filled_orbital": {"eV": 0.06, "percent_on_the_guest": 7}, "lowest_empty_orbital": {"eV": 4.2, "percent_on_the_guest": 37}}, "+1": {"nearest_atoms_Å": {"O": [1.89], "N": [1.94, 2.02, 2.34]}, "guest_off_its_site_Å": 0.58, "largest_move_of_a_host_atom_Å": 0.73, "the_cell's_moment_μB": 2, "moment_on_the_guest_μB": 0.19, "highest_filled_orbital": {"eV": -0.15, "percent_on_the_guest": 3}, "lowest_empty_orbital": {"eV": 3.28, "percent_on_the_guest": 13}}, "0": {"nearest_atoms_Å": {"O": [1.92], "N": [1.95, 2.09, 2.1]}, "guest_off_its_site_Å": 0.46, "largest_move_of_a_host_atom_Å": 0.76, "the_cell's_moment_μB": 1, "moment_on_the_guest_μB": 0.19, "highest_filled_orbital": {"eV": 0.03, "percent_on_the_guest": 11}, "lowest_empty_orbital": {"eV": 3.73, "percent_on_the_guest": 26}}, "-1": {"nearest_atoms_Å": {"O": [1.95], "N": [1.95, 2.16, 2.17]}, "guest_off_its_site_Å": 0.49, "largest_move_of_a_host_atom_Å": 0.82, "the_cell's_moment_μB": 0, "highest_filled_orbital": {"eV": 0.93, "percent_on_the_guest": 26}, "lowest_empty_orbital": {"eV": 4.79, "percent_on_the_guest": 42}}, "-2": {"nearest_atoms_Å": {"O": [1.98], "N": [1.99, 2.2, 2.34]}, "guest_off_its_site_Å": 0.59, "largest_move_of_a_host_atom_Å": 0.91, "the_cell's_moment_μB": 1, "moment_on_the_guest_μB": 0.55, "highest_filled_orbital": {"eV": 2.1, "percent_on_the_guest": 36}, "lowest_empty_orbital": {"eV": 5.82, "percent_on_the_guest": 51}}, "-3": {"nearest_atoms_Å": {"O": [1.98], "N": [2.04, 2.39], "Si": [2.4]}, "guest_off_its_site_Å": 0.89, "largest_move_of_a_host_atom_Å": 1.21, "the_cell's_moment_μB": 0, "highest_filled_orbital": {"eV": 2.47, "percent_on_the_guest": 38}, "lowest_empty_orbital": {"eV": 8.58, "percent_on_the_guest": 12}}, "-5": {"nearest_atoms_Å": {"Si": [2.23], "N": [2.25, 2.48, 2.55]}, "guest_off_its_site_Å": 1.07, "largest_move_of_a_host_atom_Å": 2.87, "the_cell's_moment_μB": 0, "highest_filled_orbital": {"eV": 2.88, "percent_on_the_guest": 43}, "lowest_empty_orbital": {"eV": 8.62, "percent_on_the_guest": 5}}}}}, "structure": {"host": {"relaxed_in": "r²SCAN", "relaxed_by": "our DFT code", "cell": {"a": 8.885, "b": 5.501, "c": 4.856}, "sites": [["Si", "8b", 0.1768, 0.1507, 0], ["O", "4a", 0, 0.2111, 0.0515], ["N", "8b", 0.2182, 0.1241, 0.6551]], "starting_structure": "a measured one from the Crystallography Open Database"}, "defect_in_r²SCAN": {"supercell_vectors_Å": [[8.885, -5.501, 0.0], [-8.885, -5.501, 0.0], [0.0, -5.501, -9.712]], "the_16_nearest_atoms_from_the_guest_by_charge_Å": {"+2": [["O", -1.57, 0.67, 0.93], ["N", 1.04, -0.35, -1.65], ["N", 0.47, -1.79, 0.87], ["N", 1.43, 1.19, 0.89], ["O", -1.19, -1.8, -1.95], ["Si", 0.38, -1.79, -2.36], ["Si", -3.01, 0.09, 0.29], ["Si", 1.76, 1.07, -2.34], ["Si", 0.24, -1.73, 2.61], ["N", 1.17, 2.48, -1.53], ["Si", 1.63, 2.72, 0.11], ["Si", 1.65, 1.02, 2.6], ["Si", 1.61, -2.84, 0.09], ["N", 0.7, -0.22, 3.3], ["N", -3.14, -0.06, -1.41], ["N", 1.23, -3.03, -1.56]], "+1, not settled": [["O", -1.58, 0.61, 0.95], ["N", 0.99, -0.35, -1.65], ["N", 1.4, 1.22, 0.92], ["N", 0.43, -1.86, 0.9], ["Si", 0.38, -1.82, -2.34], ["O", -1.2, -1.9, -1.98], ["Si", -3.0, 0.03, 0.31], ["Si", 1.75, 1.06, -2.34], ["Si", 0.23, -1.77, 2.61], ["N", 1.21, 2.49, -1.54], ["Si", 1.65, 2.72, 0.12], ["Si", 1.65, 0.98, 2.6], ["Si", 1.59, -2.88, 0.13], ["N", 0.69, -0.25, 3.3], ["N", -3.14, -0.12, -1.4], ["N", 1.24, -3.05, -1.55]], "0": [["N", 1.03, -0.34, -1.65], ["O", -1.52, 0.59, 1.13], ["N", 0.5, -1.82, 0.93], ["N", 1.47, 1.19, 0.95], ["Si", -2.9, 0.06, 0.4], ["Si", 0.47, -1.8, -2.29], ["O", -1.12, -1.97, -1.97], ["Si", 1.81, 1.02, -2.28], ["Si", 0.3, -1.74, 2.64], ["N", 1.3, 2.49, -1.49], ["Si", 1.71, 2.68, 0.17], ["Si", 1.71, 0.99, 2.62], ["Si", 1.64, -2.85, 0.17], ["N", -3.03, -0.11, -1.33], ["N", 0.77, -0.25, 3.36], ["N", 1.32, -3.06, -1.5]], "-1": [["N", 1.08, -0.35, -1.61], ["O", -1.49, 0.58, 1.19], ["N", 0.48, -1.9, 0.96], ["N", 1.56, 1.2, 0.98], ["Si", -2.83, 0.05, 0.44], ["Si", 0.52, -1.81, -2.25], ["O", -1.08, -2.01, -1.99], ["Si", 1.84, 1.01, -2.24], ["Si", 0.34, -1.77, 2.63], ["N", 1.37, 2.49, -1.47], ["Si", 1.77, 2.66, 0.21], ["N", -2.99, -0.13, -1.3], ["Si", 1.76, 0.98, 2.62], ["Si", 1.64, -2.88, 0.22], ["N", 0.84, -0.27, 3.37], ["N", -3.13, -1.53, 1.09]], "-2": [["N", 1.09, -0.37, -1.64], ["O", -1.43, 0.57, 1.31], ["N", 0.69, -1.91, 1.02], ["N", 1.83, 1.12, 1.02], ["Si", -2.67, -0.03, 0.45], ["Si", 0.62, -1.85, -2.23], ["Si", 1.94, 0.93, -2.2], ["O", -0.97, -2.15, -2.02], ["N", -2.89, -0.23, -1.3], ["N", 1.54, 2.44, -1.44], ["Si", 1.95, 2.57, 0.26], ["Si", 0.51, -1.8, 2.66], ["Si", 1.95, 0.92, 2.64], ["Si", 1.77, -2.91, 0.26], ["N", -2.95, -1.62, 1.1], ["N", 1.01, -0.32, 3.42]], "-3": [["O", -1.23, 0.1, 1.61], ["N", 1.05, -0.47, -1.71], ["Si", -2.26, -0.33, 0.34], ["N", 1.99, 0.89, 0.93], ["N", 1.03, -2.07, 0.97], ["Si", 0.78, -2.02, -2.26], ["Si", 2.08, 0.71, -2.26], ["N", -2.76, -0.56, -1.42], ["Si", 2.17, 2.35, 0.19], ["N", 1.79, 2.26, -1.52], ["O", -0.79, -2.44, -2.09], ["Si", 0.77, -2.02, 2.57], ["Si", 2.15, 0.69, 2.56], ["N", -2.67, -1.93, 0.96], ["N", 1.24, -0.54, 3.36], ["Si", 2.01, -3.11, 0.2]], "-5": [["Si", -2.16, -0.4, -0.18], ["N", 2.02, 0.81, 0.59], ["N", 1.29, -0.61, -2.0], ["N", 1.25, -2.12, 0.63], ["O", -1.65, 1.49, 2.14], ["Si", 2.27, 2.26, -0.15], ["Si", 2.24, 0.61, 2.21], ["Si", 0.96, -2.14, 2.23], ["N", -2.56, -1.99, 0.6], ["N", -2.65, -0.66, -1.88], ["N", 1.35, -0.63, 3.03], ["N", 1.88, 2.16, -1.85], ["Si", 2.2, 0.6, -2.56], ["Si", 0.95, -2.08, -2.59], ["N", -3.37, 0.71, 0.45], ["O", -0.63, -2.51, -2.45]]}}}, "notes": {"on all the methods": ["Charges from +3 to −5 were calculated, in a supercell of 80 atoms whose images lie 10.4 Å apart. There, at one mean-value k-point, away from Γ, VASP relaxed 154 defect structures with PBEsol, and then, with r²SCAN, the best at each charge that the defect held. A relaxation stops, often at its first step in the second functional, once it is predicted to gain under 4 meV more in the first or 8 meV in the second (16 after its first step), and that gain is counted. One that runs out of steps may have up to 50 meV left. The size correction (after Kumagai and Oba) uses a static permittivity of 5.4 to 6.5 by axis. Of the structures in PBEsol, 80 began from random distortions, at charges of +2, +1, 0, −1, −2, −3, −4 and −5, and two of these came to no usable end. Where PBEsol left other forms near the best there, the lowest few were relaxed in r²SCAN too. Last, nine in PBEsol began from the best structure of a nearby charge. That stage found no clearly lower state that is counted. Since the first supercell's size can decide between close structures, one more of them, at a charge of +2, was relaxed in r²SCAN in a larger one too. No clearly lower state came of that.", "Only the nearest neighbours are listed, so longer bonds may be left out.", "Every value leaves out spin–orbit coupling, which in r²SCAN hardly changes the host's gap. It is strong in the 5d shell of Au, so any level or spin that involves that shell is less sure.", "The host was relaxed with its symmetry kept. On a coarser k-mesh that both codes took, VASP's gap with the supercell's PAW files differs from our DFT code's in HSE06 by +0.005 eV (+0.1%), and in DD-RSH-CAM by +0.015 eV (+0.2%).", "DD-RSH-CAM's share of exact exchange comes from the electronic permittivity in r²SCAN, and wasn't made self-consistent. Fitted to the screening in the random-phase approximation on r²SCAN's bands, its inverse range is 1.41 Å⁻¹.", "The search can still miss a lower structure. In 91 settled defects of a random sample, twelve further random starting structures at each charge that they held lowered the least energy at some Fermi level by over 0.1 eV in 11, in r²SCAN's first supercell. The median of those falls was 0.4 eV (17% of the gap), and the largest 1.9 eV. Counting unstable charges too, 27 of 424 states fell by over 0.1 eV. This record's values include no such further random structures.", "To scale any error here, 0.1 eV is 1.5% of this crystal's gap in HSE06. The tests and other runs of ours that the methods' notes cite mostly used earlier builds of the programs."], "on r²SCAN": ["Aligned by the mean electrostatic potential, HSE06's valence-band top lies 0.72 eV below r²SCAN's, and its conduction-band bottom 0.27 eV above r²SCAN's, whose gap is 5.63 eV with the supercell's settings. Unless it is said below, a deep level stays put while those edges move, so its depth changes by that edge's shift.", "With r²SCAN, VASP also relaxed the states that are stable or nearly so in a larger supercell, of 160 atoms whose images lie 13.2 Å apart, and corrected them likewise. That changed their energies by −0.12 eV at +2, +0.02 eV at +1, +0.08 eV at 0, +0.03 eV at −1, −0.12 eV at −2, −0.22 eV at −3, +0.20 eV at −4 and +0.27 eV at −5. The results include those changes, while the structures and the relaxation that follows a capture are the first cell's. Any other charge takes the change of the nearest one that was repeated. Counting from the valence-band top, the first cell alone gave (+1/0) at 0.65 eV; (0/−1) at 2.09 eV; (−1/−2) at 3.52 eV; (−2/−3) at 4.44 eV; (−3/−5) at 5.89 eV. A still larger cell might move (+2/+1), (−1/−2), (−2/−3) and (−3/−5) by up to as much again, either way.", "The level (−3/−5) takes more than one electron at once (negative U), and there the charge −4 lies 0.34 eV higher.", "At a charge of −1, it has 3 N at 1.97 to 2.20 Å and 1 O at 1.99 Å, where Si had 1 O at 1.62 Å and 3 N at 1.72 Å, and lies 0.5 Å off the site, and one O atom has moved 0.8 Å away from the defect's site. At a charge of −2, with one unpaired electron and 50% of the atoms' spin on one Au, it has 3 N at 2.00 to 2.37 Å and 1 O at 2.02 Å, where Si had 1 O at 1.62 Å and 3 N at 1.72 Å, and lies 0.7 Å off the site, and one O atom has moved 1.0 Å away from the defect's site. At a charge of 0, with one unpaired electron and 80% of the atoms' spin on one Au and two N, it has 3 N at 1.97 to 2.12 Å and 1 O at 1.98 Å, where Si had 1 O at 1.62 Å and 3 N at 1.72 Å, and lies 0.5 Å off the site, and one O atom has moved 0.8 Å away from the defect's site. At a charge of +1, with two unpaired electrons and 73% of the atoms' spin on one Au and three N, it has 1 O at 1.94 Å and 3 N at 1.96 to 2.11 Å, where Si had 1 O at 1.62 Å and 3 N at 1.72 Å, and lies 0.4 Å off the site. At a charge of −3, it has 1 O at 2.03 Å, 3 N at 2.06 to 2.50 Å and 1 Si at 2.31 Å, where Si had 1 O at 1.62 Å and 3 N at 1.72 Å, and lies 0.9 Å off the site, and one O atom has moved 1.3 Å away from the defect's site.", "At a charge of −2 the defect can capture a hole from the valence-band top, which frees 3.37 eV. The atoms then move, by 2.7 amu^½ Å in mass-weighted distance, and give 0.68 eV to phonons, so the emission peaks at 2.69 eV. Of that relaxation, 0.28 eV is the correction for the cell's size, mostly for the ions' polarisation beyond it. The motion and its forces are only those within the cell. By the forces that set off that motion, the phonons' mean energy is 83 meV, and so the Huang–Rhys factor is 8.2. That makes the band 0.56 eV wide at half its height in the cold, and 0.58 eV at 300 K. The two states' parabolas cross 2.7 eV up, which is the classical barrier to capture without light. Any error in HSE06's gap passes into these energies. Stiff modes rule the phonons' mean energy, so the Huang–Rhys factor is a lower bound. This isn't the light of a transition within Au's own d or f shells, which wasn't calculated. The hole is taken from its band's edge, though by this method it first traps itself in this crystal, by 0.26 eV, which would lower the zero-phonon line by as much. In our tests of an earlier version of this method in GaN, emission peaks were 0.15 to 0.9 eV too low, or 4 to 26% of its gap.", "At a charge of +3 at least one starting structure didn't settle, or moved atoms too far out for this cell, and is left out. Where Au has a partly filled d or f shell, its levels are less sure, since r²SCAN misplaces such a shell. The spin isn't settled, since in the first supercell, with no unpaired electrons the charge of +1 lies only about 0.05 eV higher than with two. That near the valence-band top, and at so high a charge, (+2/+1) may not lie in the gap at all, given the error of the correction for the cell's size. At a charge of −5 the correction for the cell's size is 6.5 eV. It takes the charge as a point, and hasn't been tested here at so high a charge, so what rests on that state is less sure than usual.", "With the Fermi level at the valence-band top, the formation energy is 9.47 eV at a charge of +3. By these runs that charge is never stable, and in a larger cell the defect may not keep it.", "N₂ and O₂ are taken as no richer than at 1000 K and 1 bar, and all else is at 0 K. With the Fermi level less than 0.38 eV below the conduction-band bottom its energy is below zero, so it would form until it had pushed the Fermi level back.", "The supercell's shape and volume were held, and the strain around this Au reaches its images, so the formation energies may be too high or too low.", "The size correction reaches 6.5 eV in the first supercell, so the energy at a charge of −3, −4 and −5 is less sure. The level (+2/+1) lies inside r²SCAN's own valence band, and would leave the gap if it moved with that edge to HSE06's. The level (+1/0) lies inside r²SCAN's own valence band, and would leave the gap if it moved with that edge to HSE06's. By this method, the last hole at a charge of +2 is bound hardly more deeply, if at all, than one that traps itself in the perfect crystal, which gains 0.26 eV with its self-interaction avoided. So it may belong or pass to the host, and that charge may not be stable. Its structure at a charge of +2 and −5 isn't described here, and may differ by bonds that are broken or made. HSE06 often makes so wide a gap too narrow, by a few tenths of an eV or, in the widest, by over 2 eV, so levels may lie further from one edge or both than is given, and one just inside the true gap may be missed. The edges' error also passes into the formation energies of charged states, and of those with a shallow or localised carrier.", "The chemical potentials rest on energies at 0 K in r²SCAN, by our DFT code, of the elements, the host and any competing phases, each relaxed within its symmetry and searched for lower magnetic states in small cells. Those phases were picked from lists of known and predicted crystals by earlier calculations and learned potentials' estimates, so one may have been missed. Unmeasured cells that seem to be only the host with a little of the guest weren't counted."], "on HSE06": ["Our DFT code then relaxed the perfect cell and 14 of the defect's structures in HSE06, on the same lattice. The perfect cell's atoms hardly moved. The valence-band top and the gap of 6.60 eV are HSE06's by our DFT code for the crystal's own cell, whose atoms were relaxed likewise, but on a k-mesh and with its symmetry kept. That narrowed the gap by 0.02 eV.", "At each structure's end our DFT code searched for a lower electronic state, with the net spin free. The atoms were held in that search, so it can miss a state that is lower only once they have moved. At a charge of +2 the state that counts is that search's, with three unpaired electrons, and lies 0.16 eV below the state with one unpaired electron from which the search began, which is part of its gain on relaxing.", "At a charge of +2 the defect was also relaxed from the structure and spin that it has in DD-RSH-CAM, which gave the state that counts, whose gain on relaxing is from there. At a charge of +1 the defect was also relaxed from the structure and spin that it has in DD-RSH-CAM, which gave no clearly lower state that it holds tightly. At a charge of −1 the defect was also relaxed from the structure and spin that it has in DD-RSH-CAM, which gave no clearly lower state that it holds tightly.", "With r²SCAN, VASP also relaxed the states that are stable or nearly so in a larger supercell, of 160 atoms whose images lie 13.2 Å apart, and corrected them likewise. That changed their energies by −0.12 eV at +2, +0.02 eV at +1, +0.08 eV at 0, +0.03 eV at −1, −0.12 eV at −2, −0.22 eV at −3, +0.20 eV at −4 and +0.27 eV at −5. HSE06 wasn't run in that cell, and its energies at those charges are given the same changes. A still larger cell might move a level by up to as much again, either way. Any other charge takes the change of the nearest one that was repeated.", "As the Fermi level rises through the gap, the defect's charge goes from +1 to 0, then −1, then −2, then −3, then −5. (+1/0) lies 0.37 eV above the valence-band top and 6.23 eV below the conduction-band bottom. (0/−1) lies 1.76 eV above the valence-band top and 4.84 eV below the conduction-band bottom. (−1/−2) lies 3.22 eV above the valence-band top and 3.37 eV below the conduction-band bottom. (−2/−3) lies 4.34 eV above the valence-band top and 2.26 eV below the conduction-band bottom. (−3/−5) lies 6.06 eV above the valence-band top and 0.54 eV below the conduction-band bottom. It takes more than one electron at once (negative U), and there the charge −4 lies 0.43 eV higher.", "Counting from the valence-band top, the study from r²SCAN's energies, in HSE06's gap of 6.62 eV on r²SCAN's structure, has (+2/+1) at 0.01 eV; (+1/0) at 0.70 eV; (0/−1) at 2.04 eV; (−1/−2) at 3.37 eV; (−2/−3) at 4.34 eV; (−3/−5) at 6.13 eV.", "At a charge of −1, it has 3 N at 1.95 to 2.17 Å and 1 O at 1.96 Å, where Si had 1 O at 1.62 Å and 3 N at 1.72 Å, and lies 0.5 Å off the site, and one O atom has moved 0.8 Å away from the defect's site. At a charge of 0, with one unpaired electron and 77% of the atoms' spin on one Au and two N, it has 1 O at 1.95 Å and 3 N at 1.95 to 2.08 Å, where Si had 1 O at 1.62 Å and 3 N at 1.72 Å, and lies 0.4 Å off the site, and one O atom has moved 0.8 Å away from the defect's site. At a charge of −2, with one unpaired electron and 50% of the atoms' spin on one Au, it has 1 O at 1.99 Å and 3 N at 1.99 to 2.34 Å, where Si had 1 O at 1.62 Å and 3 N at 1.72 Å, and lies 0.6 Å off the site, and one O atom has moved 0.9 Å away from the defect's site. At a charge of +1, with two unpaired electrons and 65% of the atoms' spin on two N and one Au, it has 1 O at 1.91 Å and 3 N at 1.92 to 2.10 Å, where Si had 1 O at 1.62 Å and 3 N at 1.72 Å, and lies 0.4 Å off the site. At a charge of −3, it has 1 O at 2.00 Å, 3 N at 2.04 to 2.48 Å and 1 Si at 2.35 Å, where Si had 1 O at 1.62 Å and 3 N at 1.72 Å, and lies 0.9 Å off the site, and one O atom has moved 1.2 Å away from the defect's site.", "At a charge of +3 it can rearrange, but the best such structure that was found misses being stable by 0.39 eV where it comes nearest: it has 1 O at 1.85 Å and 2 N at 1.92 to 1.99 Å, where Si had 1 O at 1.62 Å and 3 N at 1.72 Å (of which 1 N is now 2.71 Å away), and lies 1.1 Å off the site, and one N atom has moved 1.5 Å off its site, and two N have formed a bond of 1.21 Å.", "The defect's own relaxation in HSE06 gained 0.13 eV at +3, 0.22 eV at +2, 0.09 eV at +1, 0.05 eV at 0, 0.05 eV at −1, 0.04 eV at −2, 0.04 eV at −3, 0.02 eV at −4 and 0.02 eV at −5.", "At a charge of −1 the defect can capture an electron from the conduction-band bottom, which frees 3.37 eV. The atoms then move, by 2.4 amu^½ Å in mass-weighted distance, and give 0.74 eV to phonons, so the emission peaks at 2.63 eV. Of that relaxation, 0.29 eV is the correction for the cell's size, mostly for the ions' polarisation beyond it. The motion and its forces are only those within the cell. By the forces that set off that motion, the phonons' mean energy is 97 meV, and so the Huang–Rhys factor is 7.7. That makes the band 0.63 eV wide at half its height in the cold, and 0.65 eV at 300 K. The two states' parabolas cross 2.3 eV up, which is the classical barrier to capture without light. Any error in HSE06's gap passes into these energies. Stiff modes rule the phonons' mean energy, so the Huang–Rhys factor is a lower bound. This isn't the light of a transition within Au's own d or f shells, which wasn't calculated. This hybrid's light, as it's calculated here, wasn't checked against measurement.", "At a charge of +3 at least one starting structure didn't settle, or moved atoms too far out for this cell, and is left out. Where Au has a partly filled d or f shell, its levels are less sure, since its starting structures and spins come from semilocal functionals, and a hybrid too can misplace such a shell. At a charge of −5 the correction for the cell's size is 6.8 eV. It takes the charge as a point, and hasn't been tested here at so high a charge, so what rests on that state is less sure than usual.", "HSE06 often makes so wide a gap too narrow, by a few tenths of an eV or, in the widest, by over 2 eV, so levels may lie further from one edge or both than is given, and one just inside the true gap may be missed.", "The search can miss holes that are trapped on separate anions, and the hybrid was given a further start for them only where its notes say so, on one choice of atoms. So a state with several holes may lie lower than any here, by some tenths of an eV or more, which would move or add levels on the valence band's side."], "on DD-RSH-CAM": ["Our DFT code then relaxed the perfect cell and 15 of the defect's structures in DD-RSH-CAM, on the same lattice. The perfect cell's atoms moved by up to 0.09 Å, which gained 0.27 eV, and the defect's structures were given the same moves beforehand. The valence-band top and the gap of 8.13 eV are DD-RSH-CAM's by our DFT code for the crystal's own cell, whose atoms were relaxed likewise, but on a k-mesh and with its symmetry kept. That narrowed the gap by 0.09 eV. DD-RSH-CAM's share of exact exchange falls from 100% at short range to 31% at long range, which is the inverse of the crystal's electronic permittivity, and is half way between at 0.3 Å.", "At each structure's end our DFT code searched for a lower electronic state, with the net spin free. The atoms were held in that search, so it can miss a state that is lower only once they have moved. At a charge of −1 the state that counts is that search's, with opposed moments and no net spin, and lies 0.08 eV below the state with no net spin from which the search began, which is part of its gain on relaxing.", "At a charge of +2 the defect was also relaxed from the structure and spin that it has in HSE06, which gave no clearly lower state that it holds tightly. At a charge of +1 the defect was also relaxed from the structure and spin that it has in HSE06, which gave no clearly lower state that it holds tightly. At a charge of −1 the defect was also relaxed from the structure and spin that it has in HSE06, which gave no clearly lower state that it holds tightly.", "With r²SCAN, VASP also relaxed the states that are stable or nearly so in a larger supercell, of 160 atoms whose images lie 13.2 Å apart, and corrected them likewise. That changed their energies by −0.12 eV at +2, +0.02 eV at +1, +0.08 eV at 0, +0.03 eV at −1, −0.12 eV at −2, −0.22 eV at −3, +0.20 eV at −4 and +0.27 eV at −5. DD-RSH-CAM wasn't run in that cell, and its energies at those charges are given the same changes. A still larger cell might move a level by up to as much again, either way. Any other charge takes the change of the nearest one that was repeated.", "As the Fermi level rises through the gap, the defect's charge goes from +3 to +1, then 0, then −1, then −2, then −3, then −5. (+3/+1) lies 0.74 eV above the valence-band top and 7.39 eV below the conduction-band bottom. It takes more than one electron at once, but there the charge +2 lies 0.01 eV higher, so near that a negative U isn't shown. (+1/0) lies 1.41 eV above the valence-band top and 6.72 eV below the conduction-band bottom. (0/−1) lies 2.57 eV above the valence-band top and 5.55 eV below the conduction-band bottom. (−1/−2) lies 4.08 eV above the valence-band top and 4.05 eV below the conduction-band bottom. (−2/−3) lies 5.55 eV above the valence-band top and 2.58 eV below the conduction-band bottom. (−3/−5) lies 7.08 eV above the valence-band top and 1.05 eV below the conduction-band bottom. It takes more than one electron at once (negative U), and there the charge −4 lies 0.51 eV higher.", "Counting from the valence-band top, the study from r²SCAN's energies, in HSE06's gap of 6.6 eV, has (+2/+1) at 0.01 eV; (+1/0) at 0.70 eV; (0/−1) at 2.04 eV; (−1/−2) at 3.37 eV; (−2/−3) at 4.34 eV; (−3/−5) at 6.13 eV. That puts (+2/+1) 6.61 eV, (+1/0) 5.91 eV, (0/−1) 4.57 eV, (−1/−2) 3.25 eV, (−2/−3) 2.27 eV and (−3/−5) 0.48 eV below HSE06's conduction-band bottom.", "At a charge of −1, it has 1 O at 1.95 Å and 3 N at 1.95 to 2.17 Å, where Si had 1 O at 1.61 Å and 3 N at 1.72 Å, and lies 0.5 Å off the site, and one O atom has moved 0.8 Å away from the defect's site. At a charge of 0, with one unpaired electron and 79% of the atoms' spin on two N and one Au, it has 1 O at 1.92 Å and 3 N at 1.95 to 2.10 Å, where Si had 1 O at 1.61 Å and 3 N at 1.72 Å, and lies 0.5 Å off the site, and one O atom has moved 0.8 Å away from the defect's site. At a charge of −2, with one unpaired electron and 55% of the atoms' spin on one Au, it has 1 O at 1.98 Å and 3 N at 1.99 to 2.34 Å, where Si had 1 O at 1.61 Å and 3 N at 1.72 Å, and lies 0.6 Å off the site, and one O atom has moved 0.9 Å away from the defect's site. At a charge of +1, with two unpaired electrons and 69% of the atoms' spin on two N, it has 1 O at 1.89 Å and 3 N at 1.94 to 2.34 Å, where Si had 1 O at 1.61 Å and 3 N at 1.72 Å, and lies 0.6 Å off the site, and one O atom has moved 0.7 Å away from the defect's site. At a charge of −3, it has 1 O at 1.98 Å, 2 N at 2.04 to 2.39 Å and 1 Si at 2.40 Å, where Si had 1 O at 1.61 Å and 3 N at 1.72 Å (of which 1 N is now 2.50 Å away), and lies 0.9 Å off the site, and one O atom has moved 1.2 Å away from the defect's site.", "The defect's own relaxation in DD-RSH-CAM gained 0.40 eV at +3, 0.80 eV at +2, 0.29 eV at +1, 0.07 eV at 0, 0.16 eV at −1, 0.11 eV at −2, 0.11 eV at −3, 0.24 eV at −4 and 0.27 eV at −5.", "At a charge of −2 the defect can capture a hole from the valence-band top, which frees 4.08 eV. The atoms then move, by 2.0 amu^½ Å in mass-weighted distance, and give 0.74 eV to phonons, so the emission peaks at 3.35 eV. Of that relaxation, 0.29 eV is the correction for the cell's size, mostly for the ions' polarisation beyond it. The motion and its forces are only those within the cell. By the forces that set off that motion, the phonons' mean energy is 97 meV, and so the Huang–Rhys factor is 7.6. That makes the band 0.63 eV wide at half its height in the cold, and 0.64 eV at 300 K. The two states' parabolas cross 3.8 eV up, which is the classical barrier to capture without light. Any error in DD-RSH-CAM's gap passes into these energies. Stiff modes rule the phonons' mean energy, so the Huang–Rhys factor is a lower bound. This isn't the light of a transition within Au's own d or f shells, which wasn't calculated. This hybrid's light, as it's calculated here, wasn't checked against measurement.", "At a charge of +3 at least one starting structure didn't settle, or moved atoms too far out for this cell, and is left out. Where Au has a partly filled d or f shell, its levels are less sure, since its starting structures and spins come from semilocal functionals, and a hybrid too can misplace such a shell. At a charge of −5 the correction for the cell's size is 6.9 eV. It takes the charge as a point, and hasn't been tested here at so high a charge, so what rests on that state is less sure than usual.", "In the study in r²SCAN, the last hole at a charge of +3 is bound hardly more deeply, if at all, than one that traps itself in the perfect crystal, which gains 0.26 eV with its self-interaction avoided. So it may belong or pass to the host, and that charge may not be stable. In our tests on oxides of Zn, Cd or main-group metals, DD-RSH-CAM's gap was usually wider than the measured one, in nine of them by 0.7 eV on average. So this gap may be too wide, and levels may lie nearer one edge or both than is given.", "The search can miss holes that are trapped on separate anions, and the hybrid was given a further start for them only where its notes say so, on one choice of atoms. So a state with several holes may lie lower than any here, by some tenths of an eV or more, which would move or add levels on the valence band's side.", "No charge more positive than +3 was calculated, though it may reach one, so a level may be missing, and the formation energy too high."]}, "run_times": ["HSE06 single point, with a search for lower states, in our DFT code, 2 runs (80 atoms): 199 to 313 s each on 8 vCPUs (AMD EPYC, Intel Xeon).", "HSE06 relaxation, with a search for lower states, in our DFT code, 15 runs (80 atoms): 94 to 1,522 s each on 8 vCPUs (AMD EPYC, Intel Xeon).", "HSE06 band edges of the host in our DFT code (10 atoms): 11 s on 16 vCPUs (AMD EPYC).", "HSE06 relaxation of the host's own cell in our DFT code (10 atoms): 100 s on 8 vCPUs (Intel Xeon).", "HSE06 band edges of the host in our DFT code (10 atoms): 27 s on 8 vCPUs (Intel Xeon).", "DD-RSH-CAM single point, with a search for lower states, in our DFT code, 2 runs (80 atoms): 254 to 616 s each on 8 vCPUs (AMD EPYC).", "DD-RSH-CAM relaxation, with a search for lower states, in our DFT code, 16 runs (80 atoms): 207 to 5,802 s each on 8 vCPUs (AMD EPYC, Intel Xeon).", "DD-RSH-CAM band edges of the host in our DFT code (10 atoms): 16 s on 16 vCPUs (AMD EPYC).", "DD-RSH-CAM relaxation of the host's own cell in our DFT code (10 atoms): 52 s on 8 vCPUs (AMD EPYC).", "DD-RSH-CAM band edges of the host in our DFT code (10 atoms): 79 s on 8 vCPUs (Intel Xeon).", "HSE06 single point of a reference in our DFT code, 2 runs (1 to 2 atoms): 11 to 15 s each on 8 vCPUs (AMD EPYC).", "r²SCAN single point, with a search for lower states, in our DFT code, 8 runs (80 atoms): 37 to 357 s each on 8 vCPUs (AMD EPYC, Intel Xeon).", "r²SCAN single point of a reference in our DFT code, 2 runs (1 to 2 atoms): 3 to 7 s each on 8 vCPUs (AMD EPYC, Intel Xeon).", "G₀W₀ of the host in our DFT code (10 atoms): 10 s on 16 vCPUs (AMD EPYC).", "G₀W₀ of a doped supercell in our DFT code, 3 runs (80 atoms): 96 to 356 s each on 16 vCPUs (Intel Xeon)."]}